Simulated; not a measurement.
{"material": "amorphous Bi₆₈Nb₂₀Ti₁₂ oxide", "family": "optical oxide films and glasses", "design": {"base": "Bi", "second": "Nb", "second_percent": 20, "third": "Ti", "third_percent": 12, "fourth": null, "fourth_percent": 0}, "nominal_atomic_percent": {"Bi": 24.64, "Nb": 7.25, "O": 63.77, "Ti": 4.35}, "method": "One cell of this glass, which learned potentials quenched from the melt and DFT then relaxed. One cell's values scatter about the glass's. Springs kept the hot anions from pairing. So fast a quench leaves more disorder than a real glass has, and the composition may really crystallise or unmix. VASP then calculated the cells in r²SCAN+rVV10 at one k-point, without spin. A cell counts as relaxed if no force is over 0.15 eV/Å. A learned potential proposes how the ions follow a strain or a field, and directions in which it slides are pinned. That can leave one cell's modulus a fifth too high. The moduli are Voigt's averages, an upper bound. Neighbours are counted within 1.32 times the cation's usual distance to its three nearest anions, and their means are over the cations. The mean bond length averages each kind of bond's median. The formation energy is from the elements' crystals and molecules, whose runs had their own cutoff and k-meshes, with no correction. The electrons' responses are plain r²SCAN's. The spectrum is of independent electrons on a finer mesh, with the empty bands raised by HSE06's shift. Tauc's line is fitted where α is 30,000 to 200,000 per cm, and no gap is given where it ends well below the cells' lowest transitions. The index is at 633 nm, from ε∞ in a finite field, with that spectrum's dispersion.", "check_against_measurements": {"summary": "Against measurements on dense films and bulk glasses of oxides and oxynitrides, this method's mean error, and its root-mean-square error in a change, were: density 1% low and 5% (45 cases); Young's modulus 18% low and 21% (29 cases); index 1% high and 3% (34 cases); dielectric constant κ 3% low and 37% (76 cases); Tauc gap 13% low and 23% (31 cases, and 1 with no value). Over amorphous materials of all sorts, they were 1% high and 2% for 50 bond lengths, and 1% high and 13% for 53 coordination numbers. No formation energy or thermal conductivity was compared.", "properties": {"density": {"bar": "met", "least_change_taken_as_resolved": "12%"}, "Young's modulus": {"bar": "missed, with an error in a change of 21% (23% among films), against a bar of 11% and 64% for predicting no change", "least_change_taken_as_resolved": "26%"}, "refractive index": {"bar": "missed, with an error in a change of 4.1% among films, against a bar of 3.5% and 19% for predicting no change", "least_change_taken_as_resolved": "7%"}, "dielectric constant κ": {"bar": "missed, with an error in a change of 37% (45% among films), against a bar of 15% and 90% for predicting no change", "least_change_taken_as_resolved": "57%"}, "Tauc gap": {"bar": "missed, with an error in a change of 23%, against a bar of 9% and 39% for predicting no change", "least_change_taken_as_resolved": "26%"}, "mean bond length": {"bar": "missed, with an error in a change of 2.7% among films, against a bar of 2% and 22% for predicting no change", "least_change_taken_as_resolved": "4%"}, "mean coordination number": {"bar": "missed, with an error in a change of 13% (15% among films), against a bar of 10% and 69% for predicting no change", "least_change_taken_as_resolved": "17%"}}}, "atoms_in_the_cell": {"Bi": 24, "Nb": 8, "O": 64, "Ti": 4}, "density_g_per_cm3": 7.318, "youngs_modulus_gpa": 48.688, "mean_coordination": 5.333, "mean_bond_length_angstrom": 2.186, "formation_energy_ev_per_atom": -1.996, "bulk_modulus_gpa": 39.572, "shear_modulus_gpa": 18.799, "failures": [], "structure_from_the_learned_potential": {"cubic_cell_side_angstrom": 11.949, "positions_angstrom": {"Bi": [[8.485, 10.492, 3.201], [5.084, 11.896, 2.433], [7.281, 7.258, 9.381], [10.415, 1.998, 2.841], [2.268, 3.061, 2.434], [3.728, 0.83, 11.347], [10.508, 8.22, 0.092], [9.838, 8.425, 5.574], [4.446, 0.103, 7.789], [11.446, 6.962, 8.89], [11.283, 5.034, 4.088], [7.153, 2.843, 4.066], [4.685, 8.936, 11.572], [4.984, 5.935, 6.611], [9.609, 2.449, 8.325], [4.757, 8.702, 3.584], [1.992, 4.694, 7.486], [7.229, 2.066, 0.28], [0.398, 10.908, 1.3], [1.703, 8.387, 6.027], [1.195, 5.24, 11.629], [2.016, 0.037, 4.192], [4.878, 4.857, 10.299], [8.432, 6.409, 2.794]], "Nb": [[0.817, 0.906, 7.88], [9.03, 5.104, 11.685], [4.018, 2.404, 5.449], [7.764, 0.183, 6.135], [8.27, 5.569, 6.578], [6.486, 9.142, 6.69], [1.255, 9.663, 9.753], [9.549, 10.415, 8.764]], "O": [[9.231, 4.055, 6.971], [8.602, 6.856, 0.65], [10.245, 10.55, 1.28], [8.296, 4.163, 1.174], [10.837, 0.988, 0.182], [7.769, 10.244, 5.318], [1.144, 3.022, 0.048], [2.23, 2.348, 4.507], [4.544, 11.12, 0.465], [10.674, 10.306, 4.663], [7.234, 7.594, 5.993], [6.66, 5.704, 8.038], [9.18, 0.708, 4.811], [1.565, 6.025, 1.821], [2.91, 9.501, 10.603], [0.883, 5.373, 9.311], [1.582, 11.407, 8.909], [0.743, 8.846, 1.607], [5.001, 1.979, 7.02], [9.585, 11.325, 7.042], [3.676, 10.443, 3.208], [9.405, 9.686, 10.778], [2.238, 1.898, 7.416], [10.414, 3.739, 11.203], [5.362, 6.862, 10.608], [7.77, 4.915, 10.443], [11.077, 1.614, 7.052], [9.076, 6.695, 7.87], [11.789, 7.548, 5.614], [0.621, 11.645, 6.365], [9.375, 6.153, 5.046], [5.009, 0.679, 9.743], [11.69, 0.864, 4.095], [9.742, 3.576, 4.034], [2.399, 6.507, 6.491], [9.012, 8.411, 3.415], [4.976, 2.826, 3.901], [0.306, 8.063, 10.597], [3.706, 4.21, 5.995], [2.617, 7.897, 3.844], [5.109, 1.954, 0.504], [2.523, 0.967, 2.19], [3.853, 5.166, 8.439], [6.587, 0.946, 4.902], [8.176, 9.313, 8.147], [3.732, 0.44, 5.345], [11.188, 9.65, 8.654], [6.378, 10.117, 2.654], [3.205, 4.959, 11.501], [6.382, 11.194, 7.247], [3.683, 8.09, 1.24], [8.001, 1.562, 7.358], [10.221, 6.491, 10.669], [6.703, 4.864, 5.615], [0.115, 1.833, 9.509], [0.156, 3.354, 2.687], [10.434, 5.978, 2.436], [0.244, 10.628, 11.209], [7.369, 1.639, 2.298], [4.902, 9.228, 5.673], [1.494, 8.511, 8.295], [8.011, 11.949, 0.223], [9.529, 0.113, 9.77], [5.734, 8.376, 8.215]], "Ti": [[11.609, 2.346, 11.202], [10.842, 11.893, 5.506], [9.597, 11.461, 11.623], [2.077, 7.691, 2.116]]}}, "structure_relaxed_by_dft": {"cubic_cell_side_angstrom": 11.654, "positions_angstrom": {"Bi": [[8.111, 10.371, 2.898], [4.79, 0.066, 2.416], [7.197, 6.937, 9.096], [10.146, 1.743, 2.709], [2.451, 3.043, 2.342], [3.301, 0.89, 11.125], [10.178, 7.937, 0.035], [9.534, 8.25, 5.38], [4.278, 0.298, 7.796], [11.059, 6.665, 8.352], [11.129, 4.883, 3.494], [6.959, 3.091, 3.384], [4.957, 8.839, 11.494], [4.72, 5.984, 6.569], [9.357, 2.434, 8.345], [4.715, 8.449, 3.509], [1.952, 4.392, 7.319], [6.712, 1.969, 0.002], [0.542, 10.307, 1.499], [1.71, 8.224, 5.771], [0.778, 5.361, 11.295], [1.969, 0.136, 4.292], [4.302, 4.982, 10.484], [8.047, 6.379, 2.714]], "Nb": [[0.722, 0.823, 7.974], [8.694, 4.911, 11.449], [4.276, 2.384, 5.276], [7.444, 0.39, 5.92], [8.085, 5.319, 6.233], [6.164, 8.999, 6.573], [1.426, 9.199, 9.664], [9.292, 10.029, 8.5]], "O": [[9.145, 3.927, 6.778], [8.123, 6.702, 0.431], [10.046, 10.19, 1.316], [7.604, 3.911, 1.017], [11.123, 0.831, 0.34], [7.198, 10.236, 4.962], [1.544, 3.187, 11.555], [2.355, 2.326, 4.482], [4.299, 10.946, 0.475], [10.608, 10.104, 4.493], [6.998, 7.603, 5.66], [6.653, 5.424, 7.638], [8.894, 0.747, 4.7], [1.408, 5.488, 2.161], [3.032, 9.09, 10.528], [0.847, 4.947, 9.184], [1.463, 11.105, 9.054], [0.919, 8.184, 1.52], [4.968, 2.112, 7.059], [9.218, 10.875, 6.759], [3.482, 10.113, 3.236], [9.128, 9.448, 10.491], [2.186, 1.831, 7.605], [10.211, 3.617, 11.31], [5.392, 6.723, 10.509], [7.662, 4.529, 10.039], [10.752, 1.523, 7.039], [8.97, 6.694, 7.395], [11.46, 7.303, 5.697], [0.615, 11.289, 6.416], [9.141, 6.089, 4.687], [4.916, 0.924, 9.777], [11.452, 1.035, 4.21], [9.425, 3.488, 3.635], [2.393, 6.371, 6.456], [8.783, 8.312, 3.12], [4.749, 3.021, 3.503], [0.398, 7.606, 10.223], [3.701, 4.096, 5.897], [2.738, 7.372, 3.673], [4.552, 2.106, 0.67], [2.457, 0.868, 2.147], [3.717, 5.083, 8.402], [6.323, 1.552, 4.897], [7.685, 9.135, 8.119], [3.829, 0.479, 5.354], [10.741, 8.957, 8.264], [6.151, 9.807, 2.146], [2.777, 6.014, 11.541], [6.122, 10.998, 7.058], [4.047, 7.813, 1.424], [7.786, 1.405, 7.436], [9.835, 6.256, 10.21], [6.701, 4.725, 5.1], [0.056, 1.979, 9.452], [0.145, 3.097, 2.301], [9.96, 5.743, 1.913], [0.182, 10.035, 11.095], [6.948, 1.302, 2.009], [4.486, 8.944, 5.773], [1.713, 8.537, 7.987], [8.266, 0.298, 11.598], [9.863, 0.01, 9.366], [5.478, 7.86, 7.968]], "Ti": [[11.589, 2.393, 11.196], [10.579, 11.596, 5.484], [9.772, 11.183, 11.269], [2.288, 7.059, 1.941]]}}, "run_times": ["melt and quench on the learned potential PET-MAD-S 1.6 (with VASP's single points, to correct its pressure), 6 runs (99 to 102 atoms): 6,153 to 12,110 s each on 4 vCPUs (AMD EPYC).", "r²SCAN+rVV10 relaxation in VASP, 6 runs (99 to 102 atoms): 1,040 to 12,000 s each on 16 vCPUs (AMD EPYC, Intel Xeon).", "r²SCAN response to a field in VASP, 2 runs (99 to 102 atoms): 4,241 to 6,621 s each on 16 vCPUs (AMD EPYC).", "a step, with no result, 2 runs: 3,727 to 5,957 s each on 16 vCPUs (AMD EPYC, Intel Xeon).", "r²SCAN+rVV10 elastic constants in VASP, 5 runs (99 to 102 atoms): 1,449 to 3,198 s each on 16 vCPUs (AMD EPYC, Intel Xeon).", "HSE06 levels in VASP, 3 runs (99 to 102 atoms): 251 to 391 s each on 16 vCPUs (AMD EPYC, Intel Xeon).", "r²SCAN optical spectrum in VASP, 3 runs (99 to 102 atoms): 1,018 to 1,877 s each on 16 vCPUs (AMD EPYC).", "r²SCAN response to a field in VASP, with no result: 3,848 s on 16 vCPUs (Intel Xeon)."]}